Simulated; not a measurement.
{"formula": "PuMg2As2", "space_group": "P-3m1", "property": "band gap", "method": {"name": "HSE06, without phonons or spin–orbit coupling", "program": "dft", "known_error": "In our tests HSE06 closed several narrow gaps, of up to 0.3 eV, and an optical one of 0.75 eV. A zero can also be false where the real crystal has a lower symmetry."}, "notes": ["The remaining notes are on the crystal's structure and ground state.", "A partly filled 5f shell has several states in r²SCAN, and a calculation can end in one that is up to 0.1 eV per atom above the lowest, with another gap and another ranking of the magnetic orders. In our tests, r²SCAN's volumes for metals with moments on plutonium ran from 6% too small to 10% too large.", "The ground state's moments on plutonium are the spins alone, without the orbital moments that spin–orbit coupling brings. The real moments on plutonium, and their order, may be quite different, and in many such metals they vanish.", "DFT can miss strong correlation in the 5f bands of plutonium, so the real states at the Fermi level may be quite different.", "r²SCAN can give a metal moments that are too large, or that the real one lacks, and can choose the wrong order."], "caution": "Some of these results are doubtful; see the notes after them.", "values": {"band_gap_eV": 0.0}, "structure": {"cell": {"a": 4.335, "c": 7.111}, "sites": [["Pu", "1a", 0, 0, 0], ["Mg", "2d", "1/3", "2/3", 0.3641], ["As", "2d", "1/3", "2/3", 0.7484]], "relaxed_in": "r²SCAN", "starting_structure": "a calculated one from the Open Quantum Materials Database"}, "ground_state": {"method": "r²SCAN", "program": "dft", "energy_above_hull_meV_per_atom": 0, "band_gap_eV": 0.0, "band_gap_with_spin_orbit_eV": 0.0, "magnetic_order": "ferromagnetic"}, "notes_on_the_results": {"notes": ["It isn't counted as a half-metal in HSE06: the minority spin has a gap of 1.90 eV, but the Fermi level lies at or beyond its upper edge.", "HSE06's state is the lower of two that were found with the d or f orbitals filled differently, by 1 meV per atom."]}, "run_times": {"this_property": ["HSE06 single point with band energies, 3 runs (5 atoms, 144 k-points, bands at 4 k-points, spin-polarised): 64 s to 5.7 min each on 16 vCPUs (Intel Xeon), summing to 9.9 min.", "PBEsol+U single point, 3 runs (5 atoms, 36 k-points, spin-polarised): 5 to 8 s each on 4 vCPUs (Intel Xeon), summing to 19 s.", "PBEsol+U search for the lowest filling of the orbitals (5 atoms, 36 k-points, spin-polarised, light settings): 5 s on 4 vCPUs (Intel Xeon).", "HSE06 single point with band energies, with its SCF unconverged, 2 runs (5 atoms, 144 k-points, bands at 4 k-points, spin-polarised): 47 s to 2.4 min each on 16 vCPUs (Intel Xeon).", "Together these used 3.5 vCPU-hours."]}}